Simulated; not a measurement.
{"formula": "Ba2Mg6Al3", "space_group": "P-62m", "property": "Bader charges", "method": {"name": "r²SCAN, with Bader's analysis of the density", "program": "our DFT code", "known_error": "In our tests on over 100 crystals, our DFT code's and VASP's mean charges of an element differed by 0.01 e in the median, and by about 0.3 e at most, in perchlorates, where our DFT code's match a calculation with all the electrons."}, "notes": ["Sites are numbered by element in the order of the structure's list, and are given only where an element's atoms differ by 0.05 e or more.", "A Bader charge is not an oxidation state: in a salt it's usually smaller, and in an alloy it also counts how the atoms share the space.", "Our own script averages the atoms' charges, and gives any maximum of the density on a bond between two like atoms of a non-metal or metalloid to those atoms.", "Electrons between the atoms, as in an electride, count as an atom's unless the density has a maximum there."], "structure": {"cell": {"a": 8.775, "c": 4.778}, "sites": [["Ba", "2c", "1/3", "2/3", 0], ["Mg", "3f", 0.2015, 0, 0], ["Mg", "3g", 0.715, 0, 0.5], ["Al", "3g", 0.3708, 0, 0.5]], "relaxed_in": "r²SCAN", "starting_structure": "a calculated one from the Alexandria database"}, "values": {"mean_charges_e": {"Ba": 1.17, "Mg": 0.92, "Al": -2.61}, "charges_of_unlike_sites_e": {"Mg1": 0.69, "Mg2": 1.14}, "mean_basin_volumes_Å3": {"Ba": 31.0, "Mg": 15.5, "Al": 54.5}}, "ground_state": {"method": "r²SCAN", "program": "our DFT code", "energy_above_hull_meV_per_atom": 99, "magnetic_order": "none"}, "run_times": {"this_property": ["Our DFT code, r²SCAN single point with Bader charges (11 atoms, 396 k-points): 54 s on 4 vCPUs (Intel Xeon)."]}}